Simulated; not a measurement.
{"formula": "K3Pu2O5F2", "space_group": "P-1", "property": "magnetic ground state among collinear orders", "method": {"name": "r²SCAN+U (U = 1 eV on Pu)", "program": "dft", "known_error": "Our tests don't give its error for the magnetic order of a compound of Np or Pu, and it can choose the wrong order, or give one to a crystal that really has none."}, "notes": ["The moments are spins alone, and a site's is that within a sphere whose radius is about 0.4 of its atom's shortest bond.", "A label such as Pu2 counts that element's sites, in the structure's order.", "The values with spin–orbit coupling rest on a further run, with no atom moved and the spins started along c. All the others leave it out. A small change in an actinide's spin doesn't show that the coupling matters little.", "The moments on plutonium are the spins alone, without the orbital moment, which opposes the spin and is usually as large or larger. The real moments on plutonium, and their order, may be quite different, or they may vanish.", "With spin–orbit coupling a gap in r²SCAN+U is usually too narrow, so it needn't be nearer the real one than the gap without.", "With a U, an order of the f orbitals can distort a crystal far more than it really does."], "caution": "Some of these results are doubtful; see the notes after them.", "values": {"magnetic_order": "antiferromagnetic", "kind_of_order_is_decided_in_this_method": true, "net_moment_μB_per_formula_unit": 0.0, "site_moments_μB": {"Pu2": [3.42, -3.42], "Pu1": [2.83, -2.83], "O4": [0.07, -0.07], "O1": [0.08, -0.08], "O2": [0.07, -0.07], "O5": [0.08, -0.08]}, "with_spin_orbit": {"sizes_of_spin_moments_μB": {"Pu": {"from": 2.66, "to": 3.24}}}, "without_it_on_the_same_k_points": {"sizes_of_spin_moments_μB": {"Pu": {"from": 2.83, "to": 3.42}}}, "list_of_orders_from_another_structure_or_filling": [{"order": "spins opposed in 2/5 of the Pu–Pu pairs at 4.29 Å and 1/4 at 7.59 Å", "energy_meV_per_magnetic_atom": -15.0}, {"order": "parallel spins", "energy_meV_per_magnetic_atom": 0}, {"order": "the ground state's order (spins opposed in 1/5 of the Pu–Pu pairs at 4.29 Å and all at 7.59 Å)", "energy_meV_per_magnetic_atom": 0.1}, {"order": "spins opposed in none of the Pu–Pu pairs at 4.29 Å and all at 7.59 Å", "energy_meV_per_magnetic_atom": 0.2}, {"order": "spins opposed in all of the Pu–Pu pairs at 4.29 Å and half at 7.59 Å", "energy_meV_per_magnetic_atom": 11.5}]}, "structure": {"cell": {"a": 6.046, "b": 6.085, "c": 11.612, "alpha": 75.02, "beta": 89.9, "gamma": 89.82}, "sites": [["K", "2i", 0.2421, 0.0531, 0.375], ["K", "2i", 0.245, 0.4226, 0.626], ["K", "2i", 0.2491, 0.2469, 0.9995], ["Pu", "2i", 0.2504, 0.6533, 0.1925], ["Pu", "2i", 0.2513, 0.8408, 0.8112], ["O", "2i", 0.0043, 0.4032, 0.2088], ["O", "2i", 0.0072, 0.902, 0.1832], ["O", "2i", 0.2624, 0.7141, 0.001], ["O", "2i", 0.4932, 0.8997, 0.1919], ["O", "2i", 0.4939, 0.3993, 0.2179], ["F", "2i", 0.2336, 0.9913, 0.6056], ["F", "2i", 0.2374, 0.5917, 0.3966]], "relaxed_in": "r²SCAN+U (U = 1 eV on Pu)", "starting_structure": "a calculated one from the Alexandria database"}, "ground_state": {"method": "r²SCAN+U", "program": "dft", "energy_above_hull_meV_per_atom": 87}, "notes_on_the_results": {"notes": ["By their coarse meshes of k-points, the list's energies can be several meV off.", "The runs in the list of orders had another structure, spin state or filling of the orbitals than the ground state, so their energies don't measure the coupling of its spins.", "The crystal's relaxation began in space group I4/mmm with 12 atoms in the primitive cell, and didn't keep that symmetry.", "Spins are parallel out to 4.26 Å, and opposed in half of the Pu1–Pu2 pairs at 4.28 Å and in none at 4.31 Å. The spins form alternating (001) layers, 4.3 to 6.9 Å apart. The pairs that O bridges at over 140° are Pu–O–Pu at 4.26 Å (164°) and 4.31 Å (175 to 179°), all parallel; and Pu–O–Pu at 4.28 Å (169°), half opposed.", "This is the lowest state found from 13 collinear starts. The list's distances and energies, per Pu, are from rougher runs with fewer k-points, on the structure to which parallel spins first relaxed. With the two compared states relaxed and with the full k-points, this state lies 3.6 meV per Pu below parallel spins. The order that is lowest in the list ends 6.8 meV per Pu above this one. The list leaves out further states, from +1.0 up. In the list, the states at 0, +0.1 and +0.2 are metals.", "Parallel spins gain 119 meV per Pu by a distortion that changes the crystal's symmetry, to which an opposed order led, and the comparison allows for that. Much of that gain may come from another filling of the f orbitals, and not from the atoms' moves.", "The electrons with a U may settle in several states, and this is the lowest that a search found in this cell. The orbitals with a U have less symmetry than the starting structure, and the atoms were free to follow. A run that starts from free atoms' orbitals, with high parallel spins, ends instead in a metal. That lies 21 meV per atom above the lowest state that a search of the orbitals finds, with both on a starting guess that a learned potential had relaxed and DFT hadn't."]}}